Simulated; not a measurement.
{"fragment": "CH3CHC", "formula": "C3H4", "face": "Ru(10-15)", "about": "Part of a network of reactions for the thermal atomic layer deposition of Ru on itself. The slab was cut from the crystal at rev-vdW-DF2's lattice (a = 2.711, c = 4.276 Å), and is 7.2 Å thick, with its lowest 50% of atoms held. It has narrow (0001) terraces, between steps of both close-packed sorts. In rev-vdW-DF2's tests of this slab with Cl, CO and an adatom, a finer k-mesh than the energies' moved an energy of adsorption by up to 0.01 eV (0.6%), a wider cell (where the site was the same) by 0.01 eV (0.6%), and more held layers by 0.13 eV (7.0%), where the percentages are of those energies' mean size.", "method": "Plane-wave PAW DFT. rev-vdW-DF2 made the structures and vibrations, from starts that learned potentials proposed, and r²SCAN+rVV10, optB88-vdW and RPBE are single points on those structures. optB88-vdW is close kin to rev-vdW-DF2, so their agreement shows little, and RPBE has no dispersion, so it binds large fragments too weakly. A star marks what is adsorbed. Each fragment is alone in its cell on a clean face, where a film that grows is crowded and rough. Energies are electronic, with no zero-point energy unless they say so. The slab is Ru80, with its lowest 40 atoms held, in a cell of 1.35 nm² by 25 Å, with a dipole correction. Its k-mesh is 2×2 shifted for structures and 3×3 for energies, which are extrapolated from a Gaussian smearing of 0.2 eV. Each energy had a search for lower electronic states. rev-vdW-DF2's also tested for a magnet, and the other methods have spin only where it found one. Free molecules and solids were relaxed in rev-vdW-DF2 too, in cells and meshes of their own, and each method has one cutoff for them and the slab. Atoms count as bonded within 1.22 times the sum of their covalent radii plus 0.1 Å, and hollows of different stacking aren't told apart. Wavenumbers are with the slab held still, so by the reduced mass the stretch of a bond to one of its atoms is too low, by up to about half where that atom is much the lighter.", "search": "The learned potential PET-MAD relaxed 112 starts, which were made by docking it at random sites. It then tried 64 changes to the lowest. Another learned potential relaxed 144 more starts. DFT relaxed 5 of the proposed structures.", "known_errors": ["Against 9 binding energies of H, O and small molecules on Ru, Rh and Ir, derived from measurements, the mean absolute error was 0.33 eV (29% of the mean size) in rev-vdW-DF2, 0.49 (43%) in r²SCAN+rVV10, 0.33 (29%) in optB88-vdW and 0.29 (25%) in RPBE. In rev-vdW-DF2, all of them were too strong. RPBE's error is mostly that of NH₃ and two alkanes, which it binds too weakly or not at all. In rev-vdW-DF2, 7 differences between them of over 0.2 eV (0.61 on average) were 25% off, and 100% had the right sign. So rev-vdW-DF2 missed our pass mark (0.2 eV and 25%, with differences under 50% off and 85% right in sign). Trends between faces are barely tested. No measured case had a halogen, a precursor or a large ligand, or was on Mo or a compound.", "A random 75 early fragments were searched again, about three times as hard and from another seed. In rev-vdW-DF2 that found a state over 0.1 eV lower (3% of a mean formation energy) in 6 of them, by at most 0.8 eV. The larger ones among them had had about 50 to 65 starts on PET-MAD, where later ones have 112."], "formation_energy_eV": {"reaction": "3 CH4(g) → CH3CHC* + 4 H2(g)", "rev-vdW-DF2": 1.63, "r²SCAN+rVV10": 1.77, "optB88-vdW": 1.78, "RPBE": 2.91, "range": "1.28 eV, 63% of their mean size (0.15 eV without RPBE)", "signs": "agree"}, "in_rev-vdW-DF2": {"bonded": "C to 3 Ru; C to 2 Ru; C to 1 Ru; H to 1 Ru", "bonds_to_the_slab_Å": {"C1–Ru(s)": [2.04, 2.04, 2.04], "C2–Ru(s)": [2.23, 2.41], "C4–Ru(s)": [2.42], "H5–Ru(s)": [1.93]}, "own_bonds_Å": {"C1–C2": 1.46, "C2–H3": 1.13, "C2–C4": 1.51, "C4–H5": 1.19, "C4–H6": 1.1, "C4–H7": 1.1}, "bader_charge_e": -0.63, "bader_charges_e": {"C1": -0.49, "C2": -0.19, "H3": 0.01, "C4": -0.04, "H5": -0.04, "H6": 0.05, "H7": 0.06}, "work_function_eV": {"clean": 4.87, "with_it": 4.51}, "d_band_centre_of_the_bonded_atoms_when_clean_eV": -1.45, "largest_move_of_a_slab_atom_Å": 0.13, "wavenumbers_cm-1": "115 199 234 278 320 360 441 543 754 914 1001 1013 1102 1210 1288 1377 1511 2078 2621 2958 3039", "poses_and_their_eV_above_it_on_the_structures_mesh": [["C to 3 Ru; C to 2 Ru; H to 1 Ru", 0.0], ["C to 3 Ru; C to 2 Ru; C to 1 Ru; H to 1 Ru", 0.0], ["C to 4 Ru; C to 1 Ru", 0.24]], "structure_Å": "C1 0.00 0.00 -0.05; C2 1.02 0.04 0.99; H3 1.12 1.04 1.50; C4 1.29 -1.11 1.92; H5 2.16 -1.85 1.61; H6 1.61 -0.78 2.92; H7 0.44 -1.80 1.98; Ru(s) 0.15 1.44 -1.49; Ru(s) 0.44 -1.36 -1.51; Ru(s) -1.95 -0.20 -0.63; Ru(s) 2.44 1.66 -0.10; Ru(s) 2.66 -1.04 -0.07"}, "run_times": ["a search for a fragment's poses with the learned potential PET-MAD (87 atoms): 429 s on 16 vCPUs (AMD EPYC).", "relaxations with a learned potential, and not DFT (87 atoms): 22 s on one shared H100.", "rev-vdW-DF2 relaxation of a slab, 6 runs (80 to 87 atoms): 45 to 549 s each on 16 vCPUs (AMD EPYC, Intel Xeon).", "rev-vdW-DF2 single point on a slab, with a search for lower electronic states, 4 runs (80 to 87 atoms): 31 to 643 s each on 16 vCPUs (AMD EPYC, Intel Xeon).", "r²SCAN+rVV10 single point on a slab, with a search for lower electronic states, 2 runs (80 to 87 atoms): 170 to 267 s each on 16 vCPUs (AMD EPYC).", "optB88-vdW single point on a slab, with a search for lower electronic states, 2 runs (80 to 87 atoms): 45 to 65 s each on 16 vCPUs (AMD EPYC).", "RPBE single point on a slab, with a search for lower electronic states, 2 runs (80 to 87 atoms): 39 to 57 s each on 16 vCPUs (AMD EPYC).", "rev-vdW-DF2 force constants of an adsorbate by finite differences in the DFT code, 2 runs (87 atoms): 682 to 758 s each on 16 vCPUs (Intel Xeon)."]}